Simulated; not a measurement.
{"formula": "Sc3SbPO", "space_group": "P2_1/m", "property": "Mössbauer parameters", "of": {"nucleus": "121Sb"}, "method": {"name": "r²SCAN", "program": "dft", "known_error": "In our tests its isomer shifts missed 16 measured ones by 0.5 mm/s on average, and its quadrupole couplings missed 83 measured ones of various elements, three of them Sb's, by 10% in the median."}, "notes": ["The parameters are for atoms at rest. Velocities are for the γ ray of 37.13 keV. The coupling is eQVzz, for the ground level's tabulated quadrupole moment Q of −543 mb (Stone, IAEA, INDC(NDS)-0833, 2021).", "The isomer shift is against InSb, from the density at the nucleus by a straight line that is fitted to the measured shifts of 16 sites. In our tests that line put InSb itself at +0.47 mm/s, and not at zero. How well it ranks similar crystals hasn't been tested.", "Spin–orbit coupling is left out, which can move the gradients at and beside Sb. In our tests it moved some heavy elements' by next to nothing, and Bi's in Bi₂Se₃ by over half."], "values": {"sites": {"Sb": {"isomer_shift_mm_per_s": 1.38, "quadrupole_coupling_mm_per_s": -3.63, "Vzz_1e21_V_per_m2": 8.27, "asymmetry": 0.42, "Vzz_axis": "at 77° to its shortest bond (to Sc)"}}}, "structure": {"cell": {"a": 8.081, "b": 3.811, "c": 8.228, "beta": 101.79}, "sites": [["Sc", "2e", 0.0753, 0.25, 0.3501], ["Sc", "2e", 0.3399, 0.25, 0.9851], ["Sc", "2e", 0.623, 0.25, 0.3447], ["Sb", "2e", 0.6748, 0.25, 0.7179], ["P", "2e", 0.1521, 0.25, 0.6716], ["O", "2e", 0.5923, 0.25, 0.0881]], "relaxed_in": "r²SCAN", "starting_structure": "a calculated one from the Alexandria database"}, "ground_state": {"method": "r²SCAN", "program": "dft", "energy_above_hull_meV_per_atom": 94, "magnetic_order": "none"}, "notes_on_the_results": {"notes": ["By Löwdin's projections, Sb's valence shell holds 1.61 s and 4.17 p electrons, of which the p orbital along the axis of Vzz holds 1.41 electrons, and the two across it 1.38 each on average. These counts move charge from anions to cations, so they compare only between sites with like neighbours, and to about 0.03 electron. In our tests an imbalance of under 0.2 electron followed the gradient poorly. In a few test crystals an s electron was worth about −19 mm/s of shift, and a p electron +1."]}, "run_times": {"this_property": ["r²SCAN single point with electric field gradients, 2 runs (12 atoms): 10 s (350 k-points) and 14 s (780 k-points) on 16 vCPUs (AMD EPYC).", "r²SCAN single point (12 atoms, 350 k-points): 31 s on 16 vCPUs (Intel Xeon).", "Together these used 15 vCPU-minutes."]}}